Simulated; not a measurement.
{"series": "Wurtzites with 4 Zn on cation sites and 4 O on anion sites, in a cell of 48 formula units, stress-free", "what_changes": "the host", "about": "These values are gathered from the members' own records, and the series may have further members that aren't given here. A pair of members is compared in the methods that have both. The methods disagree on it if two put it in opposite orders, each by more than any stated margin, and it's otherwise too close to tell if one is within that margin. Signs are counted likewise. A percentage is null where the mean size is within the margin. Agreement between methods doesn't show that they're right.", "quantities": [{"quantity": "the rock salt phase's energy over the wurtzite phase's, in meV per formula unit", "methods_and_checks": ["DFT, from structures that the learned potential PET-MAD proposed. Each semilocal functional has its own relaxations, and any other method is a single point on those of r²SCAN+rVV10. Rock salt's cations are always quasi-random. The nearest checks against measurements follow, for r²SCAN+rVV10. The dopant's share past which rock salt is lower than wurtzite, against where it first appears in films: 33% off on 4 values (mark 25%). This missed our marks. It's 49% against 35 to 40% in AlScN, 37% against 58% in ZnMgO, and 19% against 30% in AlCrN."], "members": [{"member": "AlN", "r²SCAN+rVV10": 326.0, "r²SCAN": 368.2, "PBEsol": 243.2, "LDA": 229.7, "HSE06": 323.5}, {"member": "GaN", "r²SCAN+rVV10": 804.8, "r²SCAN": 859.5, "PBEsol": 781.2, "LDA": 798.5, "HSE06": 871.3}, {"member": "Al0.75Sc0.25N", "r²SCAN+rVV10": 178.9, "r²SCAN": 224.1, "PBEsol": 106.5, "LDA": 85.2, "HSE06": 191.4}, {"member": "Al0.67Sc0.33N", "r²SCAN+rVV10": 119.4, "r²SCAN": 163.8, "PBEsol": 58.6, "LDA": 36.9, "HSE06": 135.9}], "agreement": {"margin": 2.0, "all methods": {"on_each_member's_sign": {"agree": 4, "disagree": 0}, "on_each_pair's_order": {"agree": 6, "disagree": 0}}, "r²SCAN against r²SCAN+rVV10": {"on_each_member's_sign": {"agree": 4, "disagree": 0}, "on_each_pair's_order": {"agree": 6, "disagree": 0}, "mean_difference": 46.6, "mean_absolute_difference_as_percent_of_the_mean_size": 13.1, "mean_absolute_difference_in_changes_between_members_as_percent_of_their_mean_size": 1.7}, "PBEsol against r²SCAN+rVV10": {"on_each_member's_sign": {"agree": 4, "disagree": 0}, "on_each_pair's_order": {"agree": 6, "disagree": 0}, "mean_difference": -59.9, "mean_absolute_difference_as_percent_of_the_mean_size": 16.8, "mean_absolute_difference_in_changes_between_members_as_percent_of_their_mean_size": 8.6}, "LDA against r²SCAN+rVV10": {"on_each_member's_sign": {"agree": 4, "disagree": 0}, "on_each_pair's_order": {"agree": 6, "disagree": 0}, "mean_difference": -69.7, "mean_absolute_difference_as_percent_of_the_mean_size": 19.5, "mean_absolute_difference_in_changes_between_members_as_percent_of_their_mean_size": 12.8}, "HSE06 against r²SCAN+rVV10": {"on_each_member's_sign": {"agree": 4, "disagree": 0}, "on_each_pair's_order": {"agree": 6, "disagree": 0}, "mean_difference": 23.2, "mean_absolute_difference_as_percent_of_the_mean_size": 6.9, "mean_absolute_difference_in_changes_between_members_as_percent_of_their_mean_size": 9.6}}}, {"quantity": "the wurtzite phase's gap, in eV", "methods_and_checks": ["DFT, from structures that the learned potential PET-MAD proposed. Each semilocal functional has its own relaxations, and any other method is a single point on those of r²SCAN+rVV10. The gap counts a defect's level. The nearest checks against measurements follow. The HSE06 gap, against AlScN, AlBN, AlYN and ZnMgO films: 12% off on 13 values (mark 10%); the changes are 39% off; 7 of 8 go the right way. This missed our marks."], "members": [{"member": "AlN", "r²SCAN+rVV10": 4.04, "r²SCAN": 4.05, "PBEsol": 3.38, "LDA": 3.62, "HSE06": 4.88}, {"member": "GaN", "r²SCAN+rVV10": 2.11, "r²SCAN": 2.1, "PBEsol": 1.65, "LDA": 1.87, "HSE06": 3.03}, {"member": "Al0.75Sc0.25N", "r²SCAN+rVV10": 3.45, "r²SCAN": 3.48, "PBEsol": 3.04, "LDA": 2.98, "HSE06": 4.42}, {"member": "Al0.67Sc0.33N", "r²SCAN+rVV10": 3.25, "r²SCAN": 3.3, "PBEsol": 2.78, "LDA": 2.69, "HSE06": 4.15}], "agreement": {"margin": 0.03, "all methods": {"on_each_member's_sign": {"agree": 4, "disagree": 0}, "on_each_pair's_order": {"agree": 6, "disagree": 0}}, "r²SCAN against r²SCAN+rVV10": {"on_each_member's_sign": {"agree": 4, "disagree": 0}, "on_each_pair's_order": {"agree": 6, "disagree": 0}, "mean_difference": 0.02, "mean_absolute_difference_as_percent_of_the_mean_size": 0.8, "mean_absolute_difference_in_changes_between_members_as_percent_of_their_mean_size": 3.3}, "PBEsol against r²SCAN+rVV10": {"on_each_member's_sign": {"agree": 4, "disagree": 0}, "on_each_pair's_order": {"agree": 6, "disagree": 0}, "mean_difference": -0.5, "mean_absolute_difference_as_percent_of_the_mean_size": 15.6, "mean_absolute_difference_in_changes_between_members_as_percent_of_their_mean_size": 12.7}, "LDA against r²SCAN+rVV10": {"on_each_member's_sign": {"agree": 4, "disagree": 0}, "on_each_pair's_order": {"agree": 6, "disagree": 0}, "mean_difference": -0.422, "mean_absolute_difference_as_percent_of_the_mean_size": 13.2, "mean_absolute_difference_in_changes_between_members_as_percent_of_their_mean_size": 16.9}, "HSE06 against r²SCAN+rVV10": {"on_each_member's_sign": {"agree": 4, "disagree": 0}, "on_each_pair's_order": {"agree": 6, "disagree": 0}, "mean_difference": 0.907, "mean_absolute_difference_as_percent_of_the_mean_size": 28.2, "mean_absolute_difference_in_changes_between_members_as_percent_of_their_mean_size": 6.8}}}, {"quantity": "the barrier to uniform reversal by the layered hexagonal structure, in meV per formula unit", "methods_and_checks": ["DFT, from structures that the learned potential PET-MAD proposed. Each semilocal functional has its own relaxations, and any other method is a single point on those of r²SCAN+rVV10. A barrier is its top over the starting state, so it leaves out the larger climb from any lower structure on the way. Barriers have no measured values. The nearest checks against measurements follow, for r²SCAN+rVV10. The steepest slope of a uniform reversal's energy against its polarisation, in stress-free cells, against alloy films' coercive fields: 4.0 times as large on 9 values (mark 50%). This missed our marks. In clamped AlScN it's 6 times. Films switch by nuclei and moving walls. That slope's relative changes, against those of coercive fields: the changes are 39% off; 12 of 14 go the right way. This met our marks."], "members": [{"member": "AlN", "r²SCAN+rVV10": 225.7, "r²SCAN": 235.1, "PBEsol": 195.8, "LDA": 195.0, "HSE06": 223.7}, {"member": "GaN", "r²SCAN+rVV10": 441.3, "r²SCAN": 447.1, "PBEsol": 422.1, "LDA": 439.1, "HSE06": 442.7}, {"member": "Al0.75Sc0.25N", "r²SCAN+rVV10": 134.4, "r²SCAN": 143.9, "PBEsol": 103.0, "LDA": 97.4, "HSE06": 134.4}, {"member": "Al0.67Sc0.33N", "r²SCAN+rVV10": 89.7, "r²SCAN": 98.4, "PBEsol": 63.3, "LDA": 57.8, "HSE06": 89.6}], "agreement": {"margin": 2.0, "all methods": {"on_each_member's_sign": {"agree": 4, "disagree": 0}, "on_each_pair's_order": {"agree": 6, "disagree": 0}}, "r²SCAN against r²SCAN+rVV10": {"on_each_member's_sign": {"agree": 4, "disagree": 0}, "on_each_pair's_order": {"agree": 6, "disagree": 0}, "mean_difference": 8.35, "mean_absolute_difference_as_percent_of_the_mean_size": 3.7, "mean_absolute_difference_in_changes_between_members_as_percent_of_their_mean_size": 1.0}, "PBEsol against r²SCAN+rVV10": {"on_each_member's_sign": {"agree": 4, "disagree": 0}, "on_each_pair's_order": {"agree": 6, "disagree": 0}, "mean_difference": -26.7, "mean_absolute_difference_as_percent_of_the_mean_size": 12.0, "mean_absolute_difference_in_changes_between_members_as_percent_of_their_mean_size": 3.5}, "LDA against r²SCAN+rVV10": {"on_each_member's_sign": {"agree": 4, "disagree": 0}, "on_each_pair's_order": {"agree": 6, "disagree": 0}, "mean_difference": -25.4, "mean_absolute_difference_as_percent_of_the_mean_size": 11.4, "mean_absolute_difference_in_changes_between_members_as_percent_of_their_mean_size": 9.2}, "HSE06 against r²SCAN+rVV10": {"on_each_member's_sign": {"agree": 4, "disagree": 0}, "on_each_pair's_order": {"agree": 6, "disagree": 0}, "mean_difference": -0.175, "mean_absolute_difference_as_percent_of_the_mean_size": 0.4, "mean_absolute_difference_in_changes_between_members_as_percent_of_their_mean_size": 0.9}}}, {"quantity": "the barrier on the lowest free path found, in meV per formula unit", "methods_and_checks": ["DFT, from structures that the learned potential PET-MAD proposed. Each semilocal functional has its own relaxations, and any other method is a single point on those of r²SCAN+rVV10. A barrier is its top over the starting state, so it leaves out the larger climb from any lower structure on the way. On a free path the rows of atoms needn't reverse in step, so its barrier depends on the cell's size. The main method is r²SCAN+rVV10. The other methods have only the saddle that is highest in the main one. Barriers have no measured values. The nearest checks against measurements follow, for r²SCAN+rVV10. The steepest slope of a uniform reversal's energy against its polarisation, in stress-free cells, against alloy films' coercive fields: 4.0 times as large on 9 values (mark 50%). This missed our marks. In clamped AlScN it's 6 times. Films switch by nuclei and moving walls. That slope's relative changes, against those of coercive fields: the changes are 39% off; 12 of 14 go the right way. This met our marks."], "members": [{"member": "AlN", "r²SCAN+rVV10": 89.5, "r²SCAN": 85.8, "PBEsol": 86.9, "LDA": 90.8, "HSE06": 85.4}, {"member": "GaN", "r²SCAN+rVV10": 113.0, "r²SCAN": 107.0, "PBEsol": 106.1, "LDA": 113.7, "HSE06": 103.0}, {"member": "Al0.75Sc0.25N", "r²SCAN+rVV10": 82.0, "r²SCAN": 79.0, "PBEsol": 76.9, "LDA": 80.0, "HSE06": 77.4}, {"member": "Al0.67Sc0.33N", "r²SCAN+rVV10": 59.8, "r²SCAN": 60.1, "PBEsol": 52.1, "LDA": 50.4, "HSE06": 58.0}], "agreement": {"margin": 2.0, "all methods": {"on_each_member's_sign": {"agree": 4, "disagree": 0}, "on_each_pair's_order": {"agree": 6, "disagree": 0}}, "r²SCAN against r²SCAN+rVV10": {"on_each_member's_sign": {"agree": 4, "disagree": 0}, "on_each_pair's_order": {"agree": 6, "disagree": 0}, "mean_difference": -3.1, "mean_absolute_difference_as_percent_of_the_mean_size": 3.8, "mean_absolute_difference_in_changes_between_members_as_percent_of_their_mean_size": 11.7}, "PBEsol against r²SCAN+rVV10": {"on_each_member's_sign": {"agree": 4, "disagree": 0}, "on_each_pair's_order": {"agree": 6, "disagree": 0}, "mean_difference": -5.57, "mean_absolute_difference_as_percent_of_the_mean_size": 6.5, "mean_absolute_difference_in_changes_between_members_as_percent_of_their_mean_size": 10.2}, "LDA against r²SCAN+rVV10": {"on_each_member's_sign": {"agree": 4, "disagree": 0}, "on_each_pair's_order": {"agree": 6, "disagree": 0}, "mean_difference": -2.35, "mean_absolute_difference_as_percent_of_the_mean_size": 3.9, "mean_absolute_difference_in_changes_between_members_as_percent_of_their_mean_size": 20.8}, "HSE06 against r²SCAN+rVV10": {"on_each_member's_sign": {"agree": 4, "disagree": 0}, "on_each_pair's_order": {"agree": 6, "disagree": 0}, "mean_difference": -5.12, "mean_absolute_difference_as_percent_of_the_mean_size": 6.0, "mean_absolute_difference_in_changes_between_members_as_percent_of_their_mean_size": 15.0}}}, {"quantity": "the polarisation that reverses by the layered hexagonal structure, in μC/cm²", "methods_and_checks": ["DFT, from structures that the learned potential PET-MAD proposed. Each semilocal functional has its own relaxations, and any other method is a single point on those of r²SCAN+rVV10. The nearest checks against measurements follow, for r²SCAN+rVV10. The polarisation, against the remanent one of AlScN, AlBN, AlYN, AlGdN, GaScN and ZnMgO films: 7% off on 15 values (mark 10%); the changes are 37% off; 6 of 6 go the right way. This met our marks."], "members": [{"member": "AlN", "r²SCAN+rVV10": 131.1, "r²SCAN": 130.8, "PBEsol": 130.1, "LDA": 132.4}, {"member": "GaN", "r²SCAN+rVV10": 129.8, "r²SCAN": 129.1, "PBEsol": 129.4, "LDA": 132.2}, {"member": "Al0.75Sc0.25N", "r²SCAN+rVV10": 113.3, "r²SCAN": 113.6, "PBEsol": 112.4, "LDA": 113.3}, {"member": "Al0.67Sc0.33N", "r²SCAN+rVV10": 100.8, "r²SCAN": 102.0, "PBEsol": 98.3, "LDA": 97.9}], "agreement": {"margin": 0.3, "all methods": {"on_each_member's_sign": {"agree": 4, "disagree": 0}, "on_each_pair's_order": {"agree": 5, "disagree": 0, "too_close_to_tell": 1}}, "r²SCAN against r²SCAN+rVV10": {"on_each_member's_sign": {"agree": 4, "disagree": 0}, "on_each_pair's_order": {"agree": 6, "disagree": 0}, "mean_difference": 0.125, "mean_absolute_difference_as_percent_of_the_mean_size": 0.5, "mean_absolute_difference_in_changes_between_members_as_percent_of_their_mean_size": 5.9}, "PBEsol against r²SCAN+rVV10": {"on_each_member's_sign": {"agree": 4, "disagree": 0}, "on_each_pair's_order": {"agree": 6, "disagree": 0}, "mean_difference": -1.2, "mean_absolute_difference_as_percent_of_the_mean_size": 1.0, "mean_absolute_difference_in_changes_between_members_as_percent_of_their_mean_size": 6.0}, "LDA against r²SCAN+rVV10": {"on_each_member's_sign": {"agree": 4, "disagree": 0}, "on_each_pair's_order": {"agree": 5, "disagree": 0, "too_close_to_tell": 1}, "mean_difference": 0.2, "mean_absolute_difference_as_percent_of_the_mean_size": 1.4, "mean_absolute_difference_in_changes_between_members_as_percent_of_their_mean_size": 16.0}}}]}